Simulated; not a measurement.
{"subject": "A step of wet etching: the Si–H bond of Si(OH)–H on an edge of a ten-atom cage cut from silicon and capped with H, as on a (100) face, attacked in water by OH⁻ with N(CH₃)₄⁺, with 3 further water molecules", "context": "The cluster is a free molecule that stands for one site of silicon, with no lattice to hold it. The etchant is met in concentrated TMAH. Clusters and etchants are crossed systematically, so this needn't be a workable etch, and one step's rate isn't a film's etch rate.", "cluster_smiles": "O[Si:1]1([H:2])[SiH]2[SiH2][SiH]3[SiH2][SiH]([SiH2]2)[SiH2][SiH]1[SiH2]3", "etchant_smiles": "[OH-:3].C[N+](C)(C)C", "numbered_atoms": "1 is the centre, 2 leaves it, and 3 or an atom like it attacks. Protons on N, O, S and halogens are free to move, so the names are of the starting forms.", "total_charge": 0, "method": {"search": "A learned potential (OrbMol-v2), with a correction for the solvent that we fitted to DFT, searched at random for the complexes, intermediates and saddles, with protons passing directly or by way of the other molecules. It kept only paths on which the named etchant breaks the named bond, though a water may bind the centre too, and which leave the cluster's other bonds whole. So an attack by another of the molecules, on another bond or on a capping group may be faster. Most of that search ran on a quicker network that we taught to copy the potential, which then refined the lowest. All structures are closed shells, so no path by way of radicals, or of the solid's own electrons and holes, was searched.", "structures_and_vibrations": "B3LYP-D4 in PySCF, in a C-PCM continuum of water with SMD's radii (but at least 2 Å for metals), then converged the lowest candidates, followed each saddle downhill to both its ends by relaxations in short steps, and gave the vibrations, by differences of its forces. Its basis is def2-SVP on H to F, and def2-TZVP on heavier atoms without the main groups' f functions, with diffuse functions on N, chalcogens and halogens. Every structure, vibration and energy here is from DFT or beyond. ", "energies": "Final energies are single points by PySCF, in the def2-TZVPD basis with density fitting, in SMD's continuum of water at 25 °C, with SMD18's radii for Br and I and at least 2 Å for each metal. Elements past Kr have def2's scalar-relativistic core potentials, and there is no other relativity, no spin–orbit coupling and no counterpoise correction. The second continuum is C-PCM, with 1.2 times the van der Waals radii (1.32 Å for H, and at least 2.4 Å for metals) and no surface tensions. The values in a vacuum are on the same structures. There most ions with two or more negative charges don't bind their last electrons, which only the basis holds in. CCSD(T) is a composite estimate of its basis limit in a vacuum, with ωB97M-V's solvation energy added: Hartree–Fock in quadruple zeta, MP2's correlation extrapolated from triple and quadruple zeta (both by PySCF), and Psi4's DLPNO-CCSD(T) less its local MP2 in triple zeta, with its normal cut-offs, but for a tight one on pairs and looser ones on triples. The bases are jun-cc-pV(n+d)Z for H, B to F and Al to Cl, cc-pwCVnZ for the d block, and aug-cc-pwCVnZ less its highest diffuse shell for the heavier p block, with core potentials from Cu on. The d block's outer cores and the heavier p block's d shells are correlated, and other cores are frozen. On 14 small reactions of ours, the local approximation was 0.014 eV (0.6% of their mean size) from canonical CCSD(T) on average, and at most 0.04 eV (3%), and bound every complex a little too weakly.", "charges_and_bond_orders": "Charges, Wiberg's bond orders (both in intrinsic atomic orbitals) and frontier levels are ωB97M-V's in SMD. Atoms are numbered by their lines in that point's own structure, and angles are in degrees.", "free_energies": "A free energy adds to each method's energy the zero-point and thermal terms of a rigid rotor and harmonic oscillator, with Grimme's free-rotor entropy for soft modes, at 1 mol/L. Each state is the lowest arrangement that was found for it, with no symmetry number or entropy of conformers, so values are for one bond. Changes of conformer and of hydrogen bonds, the moves of protons away from an intermediate's centre or within the reactants' and products' complexes, and a metal's uptake of water are all taken to be fast.", "barriers_and_rates": "The barrier is the largest rise in free energy along the path, from the separate reactants, their complex, or any intermediate that is reached before that rise's top. B3LYP-D4, with estimated thermal terms, judges which minima off the path are so reached. But where such a minimum seemed deep enough to raise the barrier, and its way in lay within about 30 kJ/mol of that top, ωB97M-V at 25 °C settles it for all methods. Every method's barrier is along the path that is lowest by ωB97M-V, which needn't be its own lowest. Rates are Eyring's, with no tunnelling or recrossing. The continuum is that of pure water at 25 °C at every temperature, which is a rough stand-in for a hot or concentrated bath, and its own entropy is counted in the energy. Bringing molecules together costs a gas's entropy here, so a barrier from the separate reactants probably grows too fast with temperature, by roughly 15 kJ/mol in 100 K, and these rates give no reliable activation energy."}, "known_errors": "These calculations missed their check against measurements, in every method. On 31 measured rates of molecules in water, ωB97M-V's barriers are 13 kJ/mol (17%) off on average, which is over a hundredfold in rate. It orders 49 of 53 clearly different pairs of molecules' rates rightly, but its differences are about as far off as the measured ones are large. Against 19 etch rates of Si, Ge and their compounds, each taken as one site's barrier, it's 27 kJ/mol (30%) off, and orders only 16 of 21 clear pairs rightly, so it doesn't predict selectivities. Its 22 activation energies are 30 kJ/mol (51%) too low on average. No molecule tested an oxidation, fluoride's attack on Si, or any bond of Si or Ge but Si–O, and nothing tested HfO₂, ZrO₂, a low-k film or any III–V compound but AlN. For Si–Si and Si–H bonds, ωB97M-V's barriers are 4 kJ/mol (5%) off on average against five etch rates of silicon, in baths with no oxidant. Water's own path also runs in such a bath, so a barrier above water's doesn't mean that this etchant slows the step. In our own tests, three new searches in place of the one, with an earlier and less thorough way of following them up, moved 102 barriers by 4 kJ/mol (6%) on average, 13 of them by over 10, and by at most 26. Converging and vibrating the structures again in a triple-zeta basis on every atom moved 21 smaller cases' barriers by 1.2 kJ/mol (1.4%) on average, and by at most 4. The forces leave out the grid's response. Adding it, on a finer grid, moved 34 structures' free energies by 0.3 kJ/mol on average (0.4% of a typical barrier), and by at most 3.", "separate_reactants": {"about": "The zero of every level is the cluster alone at 1 mol/L, and the etchant together with its waters at 1 mol/L, each in the continuum. That leaves out the coming together of C₄H₁₂N⁺ and OH⁻ from a dilute bath, whose free energy is +6 kJ/mol by ωB97M-V at 1 mol/L, from three waters round each.", "cluster": {"centre": "Si2", "centre's_charge": 0.74, "centre's_neighbours": [{"atoms": "Si2–H13", "group": "H, which leaves", "length_ang": 1.492, "bond_order": 0.9, "charge": -0.15}, {"atoms": "Si2–O1", "group": "OH", "length_ang": 1.675, "bond_order": 0.75, "charge": -0.9, "hydrogen_bonds_accepted": 0, "angle_from_the_leaving_atom": 110}, {"atoms": "Si2–Si3", "group": "SiH(Si)(Si)", "length_ang": 2.344, "bond_order": 0.97, "charge": 0.01, "angle_from_the_leaving_atom": 110}, {"atoms": "Si2–Si10", "group": "SiH(Si)(Si)", "length_ang": 2.351, "bond_order": 0.94, "charge": -0.02, "angle_from_the_leaving_atom": 109}], "highest_filled_eV": -9.195, "lowest_empty_eV": 0.374}, "etchant_with_its_waters": {"molecules": "C₄H₁₂N⁺ + OH⁻ + 3 H₂O", "highest_filled_eV": -9.823}}, "mechanism": "associative: the centre takes a new group, and the bond breaks afterwards", "lowest_path_found": [{"point": "the reactants' complex", "molecules": "Si₁₀H₁₅O⁻ + C₄H₁₂N⁺ + 4 H₂O", "free_energy_at_25_C_kJ_per_mol": {"ωB97M-V": -23.4, "PBE0-D3(BJ)": -24.6, "r²SCAN-D4": -25.5, "LC-ωPBE-D3(BJ)": -18.7, "ωB97M-V in C-PCM": -19.9}, "energy_without_thermal_terms_by_ωB97M-V_kJ_per_mol": -101.8, "centre": "Si2", "centre's_charge": 0.78, "centre's_neighbours": [{"atoms": "Si2–H3", "group": "H, which leaves", "length_ang": 1.502, "bond_order": 0.87, "charge": -0.18}, {"atoms": "Si2–O1", "group": "O", "length_ang": 1.613, "bond_order": 0.91, "charge": -1.02, "hydrogen_bonds_accepted": 3, "angle_from_the_leaving_atom": 113}, {"atoms": "Si2–Si4", "group": "SiH(Si)(Si)", "length_ang": 2.364, "bond_order": 0.91, "charge": -0.04, "angle_from_the_leaving_atom": 106}, {"atoms": "Si2–Si11", "group": "SiH(Si)(Si)", "length_ang": 2.364, "bond_order": 0.91, "charge": -0.04, "angle_from_the_leaving_atom": 106}]}, {"point": "saddle 1", "what": "Between the two ends of its descents, Si2–O13 forms.", "unstable_mode_per_cm": "78i", "that_mode_mostly_changes": ["Si2–O13"], "free_energy_at_25_C_kJ_per_mol": {"ωB97M-V": 23.0, "PBE0-D3(BJ)": 30.6, "r²SCAN-D4": 25.0, "LC-ωPBE-D3(BJ)": 28.7, "ωB97M-V in C-PCM": 19.7}, "energy_without_thermal_terms_by_ωB97M-V_kJ_per_mol": -45.8, "centre": "Si2", "centre's_charge": 0.76, "centre's_neighbours": [{"atoms": "Si2–H3", "group": "H, which leaves", "length_ang": 1.51, "bond_order": 0.85, "charge": -0.2}, {"atoms": "Si2–O1", "group": "OH", "length_ang": 1.676, "bond_order": 0.75, "charge": -0.89, "hydrogen_bonds_accepted": 0, "angle_from_the_leaving_atom": 97}, {"atoms": "Si2–Si4", "group": "SiH(Si)(Si)", "length_ang": 2.344, "bond_order": 0.93, "charge": 0.01, "angle_from_the_leaving_atom": 100}, {"atoms": "Si2–Si11", "group": "SiH(Si)(Si)", "length_ang": 2.344, "bond_order": 0.93, "charge": 0.01, "angle_from_the_leaving_atom": 100}, {"atoms": "Si2–O13", "group": "OH", "length_ang": 2.542, "bond_order": 0.13, "charge": -0.9, "hydrogen_bonds_accepted": 2, "angle_from_the_leaving_atom": 171}], "other_imaginary_modes_counted_as_real_per_cm": ["6i"]}, {"point": "intermediate 1", "what": "an adduct", "molecules": "Si₁₀H₁₇O₂⁻ + C₄H₁₂N⁺ + 3 H₂O", "free_energy_at_25_C_kJ_per_mol": {"ωB97M-V": -6.0, "PBE0-D3(BJ)": 1.5, "r²SCAN-D4": -0.3, "LC-ωPBE-D3(BJ)": 8.8, "ωB97M-V in C-PCM": -6.2}, "energy_without_thermal_terms_by_ωB97M-V_kJ_per_mol": -84.8, "centre": "Si2", "centre's_charge": 0.96, "centre's_neighbours": [{"atoms": "Si2–H3", "group": "H, which leaves", "length_ang": 1.5, "bond_order": 0.84, "charge": -0.2}, {"atoms": "Si2–O1", "group": "OH", "length_ang": 1.702, "bond_order": 0.68, "charge": -0.9, "hydrogen_bonds_accepted": 0, "angle_from_the_leaving_atom": 122}, {"atoms": "Si2–Si4", "group": "SiH(Si)(Si)", "length_ang": 2.376, "bond_order": 0.88, "charge": -0.05, "angle_from_the_leaving_atom": 114}, {"atoms": "Si2–Si11", "group": "SiH(Si)(Si)", "length_ang": 2.519, "bond_order": 0.71, "charge": -0.11, "angle_from_the_leaving_atom": 90}, {"atoms": "Si2–O13", "group": "OH", "length_ang": 1.837, "bond_order": 0.46, "charge": -0.87, "hydrogen_bonds_accepted": 2, "angle_from_the_leaving_atom": 92}]}, {"point": "saddle 2", "what": "Between the two ends of its descents, Si2–H3 breaks and H51 moves from O19 to H3.", "unstable_mode_per_cm": "165i", "that_mode_mostly_changes": ["Si2–H3", "H3–H51"], "free_energy_at_25_C_kJ_per_mol": {"ωB97M-V": 25.0, "PBE0-D3(BJ)": 32.0, "r²SCAN-D4": 32.1, "LC-ωPBE-D3(BJ)": 32.2, "ωB97M-V in C-PCM": 30.8}, "energy_without_thermal_terms_by_ωB97M-V_kJ_per_mol": -35.2, "centre": "Si2", "centre's_charge": 1.07, "centre's_neighbours": [{"atoms": "Si2–H3", "group": "H, which leaves", "length_ang": 2.556, "bond_order": 0.13, "charge": -0.49}, {"atoms": "Si2–O1", "group": "OH", "length_ang": 1.684, "bond_order": 0.7, "charge": -0.91, "hydrogen_bonds_accepted": 0, "angle_from_the_leaving_atom": 171}, {"atoms": "Si2–Si4", "group": "SiH(Si)(Si)", "length_ang": 2.345, "bond_order": 0.92, "charge": -0.01, "angle_from_the_leaving_atom": 81}, {"atoms": "Si2–Si11", "group": "SiH(Si)(Si)", "length_ang": 2.349, "bond_order": 0.91, "charge": -0.02, "angle_from_the_leaving_atom": 81}, {"atoms": "Si2–O19", "group": "OH", "length_ang": 1.681, "bond_order": 0.7, "charge": -0.87, "hydrogen_bonds_accepted": 1, "angle_from_the_leaving_atom": 71}], "other_changing_bonds": [{"atoms": "H3–H51", "length_ang": 1.855, "bond_order": 0.04}]}, {"point": "the products' complex", "molecules": "Si₁₀H₁₅O₂⁻ + C₄H₁₂N⁺ + H₂ + 3 H₂O", "free_energy_at_25_C_kJ_per_mol": {"ωB97M-V": -99.0, "PBE0-D3(BJ)": -89.2, "r²SCAN-D4": -100.2, "LC-ωPBE-D3(BJ)": -91.2, "ωB97M-V in C-PCM": -108.5}, "energy_without_thermal_terms_by_ωB97M-V_kJ_per_mol": -142.7, "centre": "Si2", "centre's_charge": 1.14, "centre's_neighbours": [{"atoms": "Si2–H3", "group": "H₂, which leaves", "length_ang": 4.416, "bond_order": 0, "charge": -0.0}, {"atoms": "Si2–O1", "group": "O", "length_ang": 1.599, "bond_order": 0.96, "charge": -1.05, "hydrogen_bonds_accepted": 2}, {"atoms": "Si2–Si4", "group": "SiH(Si)(Si)", "length_ang": 2.364, "bond_order": 0.88, "charge": -0.05}, {"atoms": "Si2–Si11", "group": "SiH(Si)(Si)", "length_ang": 2.378, "bond_order": 0.85, "charge": -0.09}, {"atoms": "Si2–O13", "group": "OH", "length_ang": 1.677, "bond_order": 0.72, "charge": -0.94, "hydrogen_bonds_accepted": 0}], "imaginary_modes_counted_as_real_per_cm": ["64i"]}], "barrier": {"at_25_C_kJ_per_mol": {"ωB97M-V": 48.3, "PBE0-D3(BJ)": 56.6, "r²SCAN-D4": 57.6, "LC-ωPBE-D3(BJ)": 50.9, "ωB97M-V in C-PCM": 50.8}, "range_over_the_methods_kJ_per_mol": 9.3, "that_range_as_percent_of_ωB97M-V's_barrier": 19, "by_ωB97M-V_it_runs": "from the reactants' complex to saddle 2", "its_parts_by_ωB97M-V_kJ_per_mol": {"energy_in_a_vacuum": 12.5, "the_continuum": 54.0, "zero_point_energy": -15.5, "thermal_enthalpy": 1.2, "minus_T_times_entropy": -3.9}, "the_same_rise_by_the_structures'_B3LYP-D4_kJ_per_mol": 77.0}, "rates": [{"celsius": 25, "barrier_by_ωB97M-V_kJ_per_mol": 48.3, "log10_of_the_rate_per_second_with_1_mol_per_L_of_etchant_with_its_parts_together": {"ωB97M-V": 4.3, "PBE0-D3(BJ)": 2.9, "r²SCAN-D4": 2.7, "LC-ωPBE-D3(BJ)": 3.9, "ωB97M-V in C-PCM": 3.9}}, {"celsius": 80, "barrier_by_ωB97M-V_kJ_per_mol": 47.7, "log10_of_the_rate_per_second_with_1_mol_per_L_of_etchant_with_its_parts_together": {"ωB97M-V": 5.8, "PBE0-D3(BJ)": 4.6, "r²SCAN-D4": 4.4, "LC-ωPBE-D3(BJ)": 5.4, "ωB97M-V in C-PCM": 5.4}}], "another_path": {"mechanism": "associative: the centre takes a new group, and the bond breaks afterwards", "points": ["the reactants' complex", "saddle 1", "intermediate 1", {"point": "saddle 3", "what": "Between the two ends of its descents, Si2–H3 breaks.", "unstable_mode_per_cm": "126i", "that_mode_mostly_changes": ["Si2–H3"], "free_energy_at_25_C_kJ_per_mol": {"ωB97M-V": 29.5, "PBE0-D3(BJ)": 33.6, "r²SCAN-D4": 32.8, "LC-ωPBE-D3(BJ)": 34.9, "ωB97M-V in C-PCM": 37.3}, "energy_without_thermal_terms_by_ωB97M-V_kJ_per_mol": -29.8, "centre": "Si2", "centre's_charge": 1.11, "centre's_neighbours": [{"atoms": "Si2–H3", "group": "H, which leaves", "length_ang": 2.57, "bond_order": 0.12, "charge": -0.47}, {"atoms": "Si2–O1", "group": "OH", "length_ang": 1.687, "bond_order": 0.69, "charge": -0.91, "hydrogen_bonds_accepted": 0, "angle_from_the_leaving_atom": 167}, {"atoms": "Si2–Si4", "group": "SiH(Si)(Si)", "length_ang": 2.354, "bond_order": 0.89, "charge": -0.04, "angle_from_the_leaving_atom": 79}, {"atoms": "Si2–Si11", "group": "SiH(Si)(Si)", "length_ang": 2.355, "bond_order": 0.89, "charge": -0.04, "angle_from_the_leaving_atom": 81}, {"atoms": "Si2–O19", "group": "OH", "length_ang": 1.666, "bond_order": 0.73, "charge": -0.9, "hydrogen_bonds_accepted": 0, "angle_from_the_leaving_atom": 71}]}, {"point": "intermediate 2", "what": "an intermediate with the bond broken and a new group on the centre", "molecules": "Si₁₀H₁₆O₂ + C₄H₁₂N⁺ + H⁻ + 3 H₂O", "free_energy_at_25_C_kJ_per_mol": {"ωB97M-V": 13.4, "PBE0-D3(BJ)": 10.6, "r²SCAN-D4": 6.5, "LC-ωPBE-D3(BJ)": 20.1, "ωB97M-V in C-PCM": 2.8}, "energy_without_thermal_terms_by_ωB97M-V_kJ_per_mol": -46.2, "centre": "Si2", "centre's_charge": 1.11, "centre's_neighbours": [{"atoms": "Si2–H3", "group": "H, which leaves", "length_ang": 3.408, "bond_order": 0, "charge": -0.51}, {"atoms": "Si2–O1", "group": "OH", "length_ang": 1.662, "bond_order": 0.76, "charge": -0.93, "hydrogen_bonds_accepted": 0, "angle_from_the_leaving_atom": 88}, {"atoms": "Si2–Si4", "group": "SiH(Si)(Si)", "length_ang": 2.347, "bond_order": 0.94, "charge": -0.01, "angle_from_the_leaving_atom": 148}, {"atoms": "Si2–Si11", "group": "SiH(Si)(Si)", "length_ang": 2.361, "bond_order": 0.88, "charge": -0.06, "angle_from_the_leaving_atom": 89}, {"atoms": "Si2–O21", "group": "OH", "length_ang": 1.649, "bond_order": 0.78, "charge": -0.9, "hydrogen_bonds_accepted": 1, "angle_from_the_leaving_atom": 39}]}, {"point": "saddle 4", "what": "Between the two ends of its descents, H55 moves from O21 to H3.", "unstable_mode_per_cm": "883i", "that_mode_mostly_changes": ["H3–H55", "O21–H55"], "free_energy_at_25_C_kJ_per_mol": {"ωB97M-V": 11.3, "PBE0-D3(BJ)": 7.5, "r²SCAN-D4": 0.8, "LC-ωPBE-D3(BJ)": 18.1, "ωB97M-V in C-PCM": 1.3}, "energy_without_thermal_terms_by_ωB97M-V_kJ_per_mol": -42.7, "note": "By ωB97M-V, with the thermal terms, it lies under a neighbouring minimum, and so is no barrier from that side.", "centre": "Si2", "centre's_charge": 1.12, "centre's_neighbours": [{"atoms": "Si2–H3", "group": "H, which leaves", "length_ang": 3.353, "bond_order": 0, "charge": -0.45}, {"atoms": "Si2–O1", "group": "OH", "length_ang": 1.667, "bond_order": 0.74, "charge": -0.93, "hydrogen_bonds_accepted": 0, "angle_from_the_leaving_atom": 90}, {"atoms": "Si2–Si4", "group": "SiH(Si)(Si)", "length_ang": 2.351, "bond_order": 0.93, "charge": -0.02, "angle_from_the_leaving_atom": 148}, {"atoms": "Si2–Si11", "group": "SiH(Si)(Si)", "length_ang": 2.364, "bond_order": 0.87, "charge": -0.07, "angle_from_the_leaving_atom": 91}, {"atoms": "Si2–O21", "group": "OH", "length_ang": 1.635, "bond_order": 0.82, "charge": -0.93, "hydrogen_bonds_accepted": 1, "angle_from_the_leaving_atom": 37}], "other_changing_bonds": [{"atoms": "H3–H55", "length_ang": 1.135, "bond_order": 0.37}, {"atoms": "O21–H55", "length_ang": 1.133, "bond_order": 0.5}]}, "the products' complex"], "barrier_at_25_C_kJ_per_mol": {"ωB97M-V": 52.8, "PBE0-D3(BJ)": 58.2, "r²SCAN-D4": 58.4, "LC-ωPBE-D3(BJ)": 53.6, "ωB97M-V in C-PCM": 57.2}}, "net_reaction": {"about": "That bond's reaction with the neutral reagent, between separate molecules in the continuum with no explicit water, each at 1 mol/L but for water, which is pure. Against eight measured equilibria, ωB97M-V's net reactions are 28 kJ/mol (109%) too favourable for the four in which HF replaces a borate's OH, and 6 (47%) off on average for the rest.", "smiles": "O + O[SiH]1[SiH]2[SiH2][SiH]3[SiH2][SiH]([SiH2]2)[SiH2][SiH]1[SiH2]3 >> O[Si]1(O)[SiH]2[SiH2][SiH]3[SiH2][SiH]([SiH2]2)[SiH2][SiH]1[SiH2]3 + [H][H]", "free_energy_at_25_C_kJ_per_mol": {"ωB97M-V": -74.9, "PBE0-D3(BJ)": -66.6, "r²SCAN-D4": -79.0, "LC-ωPBE-D3(BJ)": -70.9, "CCSD(T)": -71.5, "ωB97M-V in C-PCM": -82.5}, "energy_without_thermal_terms_by_ωB97M-V_kJ_per_mol": -62.3}, "starts_in_the_search": 8118, "series": ["Si–H on cages cut from silicon, in which what changes is the site", "Si(OH)–H on an edge of a ten-atom cage cut from silicon and capped with H, as on a (100) face with each etchant"], "structures_ang": {"the separate cluster": ["O -1.976 -3.058 0.695", "Si -0.884 -2.355 -0.363", "Si 1.015 -1.841 0.912", "Si 2.613 -0.806 -0.463", "Si 1.733 1.164 -1.385", "Si 1.101 2.618 0.346", "Si -0.516 1.591 1.704", "Si 0.389 -0.368 2.629", "Si -2.395 1.059 0.401", "Si -1.772 -0.402 -1.326", "Si -0.151 0.630 -2.676", "H -2.850 -3.300 0.350", "H -0.534 -3.320 -1.445", "H 1.585 -3.091 1.494", "H 3.022 -1.736 -1.552", "H 3.824 -0.490 0.345", "H 2.763 1.818 -2.243", "H 0.550 3.876 -0.231", "H 2.293 2.974 1.164", "H -0.912 2.523 2.800", "H 1.577 -0.027 3.460", "H -0.615 -1.022 3.514", "H -2.979 2.306 -0.166", "H -3.434 0.418 1.254", "H -2.968 -0.747 -2.151", "H -0.719 1.867 -3.280", "H 0.240 -0.282 -3.787"], "the reactants' complex": ["O 0.076 -0.124 2.618", "Si 0.871 1.270 2.455", "H 1.357 1.821 3.765", "Si 2.780 1.039 1.081", "Si 3.937 3.066 0.821", "Si 2.531 4.670 -0.156", "Si 1.812 3.901 -2.254", "Si 0.655 1.872 -2.010", "Si 2.122 0.311 -1.049", "Si -1.204 2.267 -0.633", "Si -0.486 2.950 1.494", "Si 0.672 4.977 1.241", "O -2.502 -0.493 2.244", "C -2.655 -3.650 -2.325", "N -1.456 -2.817 -1.985", "C -1.140 -1.906 -3.132", "C -1.746 -2.000 -0.763", "C -0.284 -3.714 -1.721", "O -1.759 -3.185 2.722", "O -0.447 -1.502 4.866", "O 0.802 -2.498 1.745", "H -1.523 -0.283 2.344", "H 3.721 0.027 1.652", "H 5.143 2.869 -0.034", "H 4.409 3.566 2.144", "H 3.266 5.960 -0.320", "H 2.989 3.712 -3.150", "H 0.927 4.919 -2.887", "H 0.208 1.395 -3.352", "H 3.301 0.147 -1.948", "H 1.457 -1.017 -0.952", "H -2.040 1.040 -0.526", "H -2.049 3.319 -1.269", "H -1.694 3.199 2.339", "H 1.131 5.480 2.568", "H -0.224 6.018 0.661", "H -2.727 -0.227 1.341", "H -2.873 -4.307 -1.475", "H -2.426 -4.242 -3.218", "H -3.501 -2.979 -2.516", "H -0.255 -1.315 -2.873", "H -2.001 -1.248 -3.300", "H -0.945 -2.517 -4.021", "H -1.967 -2.679 0.067", "H -2.606 -1.354 -0.971", "H -0.865 -1.393 -0.531", "H 0.584 -3.088 -1.482", "H -0.529 -4.368 -0.876", "H -0.090 -4.307 -2.623", "H -2.168 -2.316 2.515", "H -0.859 -3.096 2.335", "H -0.203 -0.923 4.092", "H -0.941 -2.222 4.435", "H 0.581 -1.559 2.028", "H 0.834 -2.467 0.778"], "saddle 1": ["O -3.114 1.104 1.681", "Si -2.984 -0.114 0.537", "H -4.448 -0.486 0.507", "Si -2.633 0.388 -1.726", "Si -0.444 0.101 -2.505", "Si 0.319 -2.047 -1.934", "Si -1.045 -3.596 -3.055", "Si -3.273 -3.349 -2.352", "Si -3.968 -1.166 -2.883", "Si -3.357 -3.765 -0.039", "Si -2.031 -2.183 1.090", "Si 0.170 -2.510 0.365", "O -0.627 0.783 0.853", "C 4.933 1.967 0.732", "N 3.512 1.504 0.626", "C 3.416 0.413 -0.397", "C 2.640 2.651 0.213", "C 3.052 0.982 1.954", "O -0.828 3.313 0.403", "O -0.291 3.455 3.175", "O -0.159 0.637 3.383", "H 0.143 0.442 0.382", "H -3.109 1.768 -2.048", "H -0.427 0.196 -3.994", "H 0.479 1.148 -1.992", "H 1.731 -2.216 -2.390", "H -0.574 -4.982 -2.771", "H -0.949 -3.382 -4.527", "H -4.125 -4.339 -3.075", "H -3.855 -0.989 -4.360", "H -5.406 -0.997 -2.527", "H -2.872 -5.155 0.200", "H -4.770 -3.703 0.431", "H -2.123 -2.437 2.560", "H 1.146 -1.696 1.136", "H 0.552 -3.941 0.552", "H -0.245 2.487 3.349", "H 4.982 2.764 1.484", "H 5.250 2.345 -0.247", "H 5.555 1.117 1.036", "H 3.747 0.809 -1.364", "H 2.372 0.089 -0.455", "H 4.056 -0.420 -0.081", "H 2.714 3.436 0.973", "H 1.608 2.292 0.136", "H 2.990 3.021 -0.758", "H 3.120 1.792 2.689", "H 2.016 0.644 1.853", "H 3.701 0.147 2.242", "H -0.326 0.632 2.371", "H -0.741 2.297 0.516", "H -1.758 3.465 0.184", "H -0.502 3.506 2.216", "H -2.263 1.523 1.881", "H -0.957 0.252 3.773"], "intermediate 1": ["O -1.857 -1.047 0.212", "Si -2.201 -0.142 -1.188", "H -3.604 0.041 -1.685", "Si -0.561 0.986 -2.487", "Si -1.227 3.048 -3.399", "Si -1.545 4.683 -1.752", "Si 0.463 4.960 -0.568", "Si 1.075 2.931 0.442", "Si 1.414 1.382 -1.285", "Si -0.701 2.251 1.815", "Si -2.548 1.735 0.455", "Si -3.214 3.846 -0.337", "O -1.975 -1.685 -2.159", "C 3.121 -2.459 0.950", "N 2.425 -1.857 2.133", "C 2.988 -0.495 2.406", "C 0.959 -1.742 1.842", "C 2.630 -2.733 3.332", "O -0.974 -4.477 0.101", "O 0.468 -2.815 -1.679", "O -3.360 -3.827 -1.255", "H -1.656 -1.984 0.057", "H -0.133 0.173 -3.674", "H -0.189 3.496 -4.374", "H -2.493 2.884 -4.173", "H -1.937 5.979 -2.384", "H 1.538 5.428 -1.490", "H 0.293 6.015 0.472", "H 2.342 3.126 1.209", "H 2.473 1.902 -2.202", "H 1.930 0.095 -0.737", "H -0.258 1.073 2.615", "H -0.945 3.345 2.806", "H -3.629 1.385 1.447", "H -4.473 3.761 -1.139", "H -3.487 4.837 0.748", "H -2.129 -1.553 -3.106", "H 2.689 -3.448 0.757", "H 4.190 -2.545 1.181", "H 2.968 -1.801 0.086", "H 2.833 0.128 1.519", "H 4.058 -0.597 2.621", "H 2.462 -0.067 3.268", "H 0.464 -1.295 2.711", "H 0.562 -2.744 1.645", "H 0.828 -1.103 0.964", "H 3.705 -2.803 3.534", "H 2.216 -3.724 3.113", "H 2.109 -2.282 4.185", "H -0.371 -3.946 -0.463", "H -1.850 -4.350 -0.327", "H -0.386 -2.370 -1.920", "H 0.967 -2.147 -1.186", "H -3.560 -4.415 -1.999", "H -2.905 -3.040 -1.661"], "saddle 2": ["O 1.007 -2.545 -3.775", "Si 0.959 -1.637 -2.358", "H 1.065 -0.586 -0.030", "Si -1.246 -2.039 -1.666", "Si -2.083 -0.502 -0.117", "Si -1.726 1.682 -0.884", "Si -2.994 1.916 -2.849", "Si -2.251 0.382 -4.467", "Si -2.544 -1.790 -3.612", "Si 0.004 0.848 -4.947", "Si 1.284 0.602 -2.988", "Si 0.489 2.183 -1.460", "O 3.248 0.320 0.765", "C 1.709 0.521 4.187", "N 0.378 1.180 3.983", "C 0.199 2.272 4.993", "C -0.712 0.164 4.148", "C 0.317 1.758 2.602", "O 2.215 -2.336 -1.487", "O 1.444 -4.639 -0.082", "O 0.852 -2.442 1.727", "H 1.842 -2.555 -4.270", "H -1.387 -3.434 -1.150", "H -3.567 -0.683 -0.056", "H -1.573 -0.713 1.258", "H -2.219 2.661 0.130", "H -2.868 3.304 -3.378", "H -4.437 1.678 -2.558", "H -3.069 0.545 -5.706", "H -3.995 -1.979 -3.320", "H -2.167 -2.795 -4.645", "H 0.086 2.238 -5.483", "H 0.490 -0.068 -6.017", "H 2.722 0.859 -3.303", "H 1.366 2.341 -0.273", "H 0.456 3.512 -2.145", "H 2.346 -0.014 0.457", "H 1.740 0.108 5.203", "H 2.494 1.274 4.055", "H 1.819 -0.277 3.445", "H 1.005 3.004 4.860", "H -0.777 2.744 4.826", "H 0.245 1.832 5.996", "H -0.653 -0.248 5.162", "H -1.676 0.661 3.991", "H -0.565 -0.626 3.402", "H 1.113 2.504 2.501", "H -0.665 2.225 2.462", "H 0.463 0.949 1.877", "H 3.235 1.265 0.550", "H 2.291 -1.830 -0.652", "H 1.759 -3.933 -0.689", "H 0.600 -4.927 -0.463", "H 1.018 -3.241 1.189", "H 0.910 -1.693 1.066"], "the products' complex": ["O -0.769 -1.276 1.130", "Si 0.647 -1.376 0.393", "H 4.450 -3.597 0.709", "Si 0.492 -2.074 -1.861", "Si -0.456 -0.397 -3.198", "Si 0.874 1.537 -3.147", "Si 3.037 1.009 -3.895", "Si 3.986 -0.612 -2.487", "Si 2.652 -2.536 -2.651", "Si 4.044 0.215 -0.288", "Si 1.863 0.667 0.455", "Si 1.075 2.364 -0.961", "O 1.684 -2.505 1.073", "C -2.025 2.164 1.943", "N -3.238 1.676 1.209", "C -2.852 1.261 -0.180", "C -3.823 0.503 1.938", "C -4.253 2.776 1.139", "O 1.979 -1.810 3.728", "O -0.608 -0.929 3.712", "O -2.896 -2.375 0.020", "H -0.729 -1.068 2.714", "H -0.340 -3.311 -1.987", "H -1.832 -0.071 -2.731", "H -0.572 -0.860 -4.611", "H 0.283 2.580 -4.036", "H 3.874 2.242 -3.903", "H 2.988 0.493 -5.293", "H 5.372 -0.917 -2.953", "H 3.253 -3.644 -1.857", "H 2.631 -2.976 -4.076", "H 4.897 1.439 -0.275", "H 4.705 -0.786 0.597", "H 1.944 1.210 1.847", "H -0.224 2.922 -0.504", "H 2.050 3.494 -0.981", "H 1.893 -2.330 2.024", "H -1.286 1.355 1.968", "H -1.621 3.031 1.410", "H -2.323 2.442 2.961", "H -2.453 2.136 -0.706", "H -3.745 0.881 -0.689", "H -2.089 0.480 -0.107", "H -4.105 0.827 2.946", "H -3.065 -0.285 1.987", "H -4.703 0.155 1.386", "H -4.524 3.067 2.161", "H -5.134 2.403 0.602", "H -3.810 3.624 0.604", "H 1.055 -1.459 3.827", "H 2.553 -1.034 3.814", "H -1.207 -1.562 4.134", "H 5.056 -4.010 0.915", "H -2.075 -1.970 0.437", "H -2.581 -3.184 -0.407"], "saddle 3": ["O 1.224 -2.744 -3.994", "Si 0.947 -1.854 -2.588", "H 0.954 -0.829 -0.231", "Si -1.252 -2.334 -1.896", "Si -2.145 -0.878 -0.298", "Si -1.879 1.344 -0.988", "Si -3.206 1.599 -2.909", "Si -2.440 0.143 -4.586", "Si -2.599 -2.072 -3.810", "Si -0.210 0.692 -5.095", "Si 1.129 0.419 -3.178", "Si 0.301 1.938 -1.603", "O 3.073 0.149 0.540", "C 1.407 0.202 4.102", "N 0.211 1.053 3.796", "C 0.177 2.226 4.728", "C -1.037 0.241 3.968", "C 0.297 1.539 2.381", "O 2.198 -2.513 -1.707", "O 4.194 -1.298 2.580", "O 0.827 -2.568 1.581", "H 0.657 -2.592 -4.763", "H -1.360 -3.748 -1.425", "H -3.621 -1.117 -0.238", "H -1.627 -1.113 1.071", "H -2.377 2.268 0.075", "H -3.142 3.005 -3.401", "H -4.632 1.298 -2.595", "H -3.284 0.306 -5.808", "H -4.029 -2.378 -3.517", "H -2.160 -2.997 -4.895", "H -0.161 2.095 -5.598", "H 0.270 -0.192 -6.196", "H 2.542 0.757 -3.529", "H 1.195 2.112 -0.431", "H 0.202 3.277 -2.263", "H 2.178 -0.226 0.234", "H 1.333 -0.143 5.140", "H 2.310 0.808 3.963", "H 1.412 -0.650 3.413", "H -0.701 2.837 4.486", "H 0.112 1.853 5.757", "H 1.097 2.807 4.590", "H -1.085 -0.109 5.006", "H -1.900 0.877 3.737", "H -0.996 -0.608 3.277", "H 0.331 0.671 1.715", "H 1.212 2.134 2.271", "H -0.586 2.153 2.169", "H 2.877 1.058 0.812", "H 2.179 -2.100 -0.822", "H 3.784 -0.784 1.840", "H 4.920 -1.787 2.166", "H 0.026 -2.376 2.090", "H 0.850 -1.849 0.878"], "intermediate 2": ["O -0.977 -1.325 -3.006", "Si -0.530 -0.384 -1.712", "H -0.007 -3.257 0.045", "Si -1.680 1.652 -1.912", "Si -1.009 3.134 -0.221", "Si 1.313 3.466 -0.314", "Si 1.826 4.413 -2.401", "Si 1.185 2.950 -4.122", "Si -1.132 2.594 -3.992", "Si 2.331 0.916 -3.873", "Si 1.804 -0.038 -1.795", "Si 2.497 1.450 -0.119", "O -3.505 -2.014 0.369", "C -1.264 -1.773 3.447", "N -0.125 -0.804 3.551", "C 1.117 -1.434 2.995", "C -0.452 0.433 2.768", "C 0.098 -0.444 4.988", "O 0.023 -3.785 -2.402", "O -2.088 -4.412 0.855", "O -0.944 -1.108 -0.290", "H -0.628 -2.254 -2.948", "H -3.152 1.421 -1.831", "H -1.685 4.448 -0.420", "H -1.415 2.623 1.115", "H 1.725 4.403 0.773", "H 1.117 5.715 -2.556", "H 3.290 4.681 -2.487", "H 1.520 3.560 -5.443", "H -1.842 3.891 -4.174", "H -1.566 1.684 -5.089", "H 3.796 1.165 -3.988", "H 1.946 -0.011 -4.975", "H 2.532 -1.333 -1.645", "H 3.951 1.745 -0.271", "H 2.299 0.859 1.230", "H -3.168 -2.917 0.560", "H -2.163 -1.299 3.859", "H -1.009 -2.673 4.020", "H -1.415 -2.022 2.392", "H 1.936 -0.710 3.067", "H 1.343 -2.331 3.585", "H 0.934 -1.704 1.949", "H 0.384 1.135 2.861", "H -0.599 0.150 1.720", "H -1.367 0.872 3.181", "H -0.818 0.017 5.377", "H 0.332 -1.359 5.544", "H 0.935 0.262 5.043", "H 0.951 -3.894 -2.660", "H 0.049 -3.639 -1.406", "H -1.240 -3.989 0.521", "H -2.259 -5.137 0.235", "H -2.683 -1.545 0.107", "H -0.513 -2.046 -0.107"], "saddle 4": ["O -0.907 -1.298 -3.033", "Si -0.515 -0.400 -1.684", "H -0.079 -3.233 0.055", "Si -1.669 1.636 -1.904", "Si -1.022 3.140 -0.224", "Si 1.296 3.502 -0.311", "Si 1.813 4.424 -2.408", "Si 1.199 2.928 -4.111", "Si -1.118 2.565 -3.988", "Si 2.362 0.909 -3.817", "Si 1.818 -0.021 -1.732", "Si 2.499 1.501 -0.082", "O -3.503 -1.928 0.388", "C -1.249 -1.799 3.449", "N -0.121 -0.814 3.526", "C 1.119 -1.432 2.953", "C -0.478 0.413 2.741", "C 0.122 -0.442 4.957", "O 0.056 -3.794 -2.424", "O -2.189 -4.407 0.872", "O -0.947 -1.170 -0.309", "H -0.570 -2.229 -2.984", "H -3.143 1.407 -1.831", "H -1.714 4.444 -0.430", "H -1.422 2.634 1.116", "H 1.692 4.460 0.764", "H 1.092 5.716 -2.589", "H 3.274 4.708 -2.487", "H 1.540 3.521 -5.438", "H -1.827 3.860 -4.190", "H -1.544 1.646 -5.080", "H 3.824 1.175 -3.924", "H 1.999 -0.035 -4.912", "H 2.565 -1.304 -1.559", "H 3.950 1.807 -0.238", "H 2.309 0.936 1.279", "H -3.233 -2.850 0.584", "H -2.147 -1.333 3.871", "H -0.973 -2.691 4.024", "H -1.414 -2.058 2.398", "H 1.930 -0.696 3.007", "H 1.368 -2.322 3.543", "H 0.923 -1.708 1.911", "H 0.349 1.128 2.817", "H -0.636 0.123 1.697", "H -1.393 0.842 3.165", "H -0.792 0.011 5.359", "H 0.377 -1.350 5.515", "H 0.951 0.275 4.993", "H 0.994 -3.908 -2.642", "H 0.042 -3.655 -1.435", "H -1.346 -3.991 0.541", "H -2.367 -5.128 0.248", "H -2.648 -1.525 0.108", "H -0.500 -2.192 -0.114"]}, "run_times": ["search by a learned potential (OrbMol-v2) plus a model of solvation (55 atoms): 1,699 s on 32 vCPUs (AMD EPYC).", "convergence of saddles, with the descents to their ends, by B3LYP-D4 in C-PCM water, in PySCF, 4 runs (55 atoms): 4,352 to 12,666 s each on 32 vCPUs (AMD EPYC).", "relaxation of the lowest candidates by B3LYP-D4 in C-PCM water, in PySCF, 4 runs (55 atoms): 2,870 to 3,902 s each on 32 vCPUs (AMD EPYC, Intel Xeon).", "vibrations by B3LYP-D4 in C-PCM water, in PySCF, 47 runs (27 to 55 atoms): 805 to 4,353 s each on 32 vCPUs (AMD EPYC, Intel Xeon).", "def2-TZVPD single points in PySCF, in four functionals in SMD water, and in ωB97M-V also in C-PCM and a vacuum, 10 runs (55 atoms): 1,371 to 3,239 s each on 32 vCPUs (AMD EPYC, Intel Xeon).", "search by a learned potential (OrbMol-v2) plus a model of solvation, 3 runs (27 to 28 atoms): 56 to 2,044 s each on 16 vCPUs (AMD EPYC).", "relaxation of the lowest candidates by B3LYP-D4 in C-PCM water, in PySCF, 2 runs (27 to 28 atoms): 231 to 405 s each on 16 vCPUs (AMD EPYC).", "relaxation of the lowest candidates by B3LYP-D4 in C-PCM water, in PySCF (28 atoms): 419 s on 8 vCPUs (AMD EPYC).", "vibrations by B3LYP-D4 in C-PCM water, in PySCF (28 atoms): 659 s on 16 vCPUs (AMD EPYC).", "search by a learned potential (OrbMol-v2) plus a model of solvation, 2 runs (2 to 3 atoms): 10 to 13 s each on 4 vCPUs (AMD EPYC).", "relaxation of the lowest candidates by B3LYP-D4 in C-PCM water, in PySCF, 2 runs (2 to 3 atoms): 12 to 17 s each on 4 vCPUs (AMD EPYC).", "vibrations by B3LYP-D4 in C-PCM water, in PySCF, 2 runs (2 to 3 atoms): 4 to 7 s each on 4 vCPUs (AMD EPYC).", "def2-TZVPD single points in PySCF, in four functionals in SMD water, and in ωB97M-V also in C-PCM and a vacuum, 2 runs (27 to 28 atoms): 688 to 810 s each on 8 vCPUs (AMD EPYC, Intel Xeon).", "def2-TZVPD single points in PySCF, in four functionals in SMD water, and in ωB97M-V also in C-PCM and a vacuum, 3 runs (2 to 28 atoms): 5 to 758 s each on 4 vCPUs (AMD EPYC)."]}